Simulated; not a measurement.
{"formula": "(ClF2)(BF4)", "space_group": "P2_1/c", "property": "refractive index and optical absorption", "method": {"name": "r²SCAN+rVV10 by independent particles, moved to HSE06's gap, without excitons, local fields, phonons or spin–orbit coupling", "program": "dft", "known_error": "In our tests on three crystals of molecules or rare-gas atoms the refractive index was 6 to 9% too high, partly because their relaxed cells are denser than the measured ones."}, "notes": ["Local fields, which are strong in a molecule or a molecular ion, would lower the index most along its bonds, and can halve the birefringence.", "The onsets rest on HSE06's gap, which is too narrow in such crystals, and leave out excitons, which lower a real edge and so take back much of that error, or reverse it. In our two tests, that gap lay 0.3 and 0.4 eV above the measured edge of absorption.", "Coordinates of k are in the reciprocal axes of the conventional cell.", "The remaining notes are on the crystal's structure and ground state.", "In a crystal of molecules, the gap in r²SCAN+rVV10 was typically 35 to 45% narrower than by G₀W₀ in our tests."], "values": {"refractive_index_at_long_wavelengths": 1.5, "electronic_permittivity": 2.26, "refractive_index_at_589_nm": 1.52, "refractive_index_at_589_nm_by_polarisation": {"at 10° from a": 1.43, "along b": 1.49, "nearly perpendicular to the ab plane": 1.63}, "birefringence_at_long_wavelengths": 0.179, "birefringence_at_589_nm": 0.191, "abbe_number": 47, "onset_of_direct_absorption_at_1_per_μm_eV": 5.72, "onset_above_band_gap_eV": 0.07, "onset_of_direct_absorption_at_10_per_μm_eV": 6.11, "direct_absorption_at_589_nm_per_μm": 0, "efficiency_of_an_ideal_solar_cell_0.5_μm_thick_by_direct_absorption_percent": 0.0}, "structure": {"cell": {"a": 5.5, "b": 8.71, "c": 9.557, "beta": 115.67}, "sites": [["B", "4e", 0.0678, 0.002, 0.3183], ["Cl", "4e", 0.3302, 0.7228, 0.1131], ["F", "4e", 0.0833, 0.6562, 0.8635], ["F", "4e", 0.1375, 0.0149, 0.1977], ["F", "4e", 0.2107, 0.545, 0.2336], ["F", "4e", 0.2232, 0.0902, 0.4451], ["F", "4e", 0.4319, 0.6458, 0.5352], ["F", "4e", 0.4801, 0.2265, 0.7138]], "relaxed_in": "r²SCAN+rVV10", "starting_structure": "a calculated one from the Materials Project"}, "ground_state": {"method": "r²SCAN+rVV10", "program": "dft", "energy_above_hull_meV_per_atom": 0, "magnetic_order": "none"}, "notes_on_the_results": {"notes": ["Every transition is moved up by 1.64 eV, which makes the least direct gap 5.67 eV, as in HSE06. That is also its band gap, to within 0.02 eV.", "The transition across r²SCAN+rVV10's least direct gap, at a point near k = (0.26, 0.04, 0.06), is forbidden or nearly so: its Kane energy 2|p|²/m is under 0.01 eV. The first transition at that point whose mean Kane energy is 1 eV or more lies 1.65 eV higher.", "Some polarisation reaches 1 per μm at 5.70 eV, and each has done so by 6.07 eV. But they don't all reach it at once until 6.26 eV.", "Up to 13 eV, the mean ε₂, smoothed by 0.1 eV, has 7 peaks, of which the lowest in energy and the most prominent are 1.5 at 6.5 eV, 3.0 at 7.4 eV, 3.1 at 8.1 eV and 1.7 at 9.6 eV."]}, "run_times": {"this_property": ["HSE06 single point with band energies (32 atoms, 16 k-points, bands at 7 k-points): 27 s on 16 vCPUs (AMD EPYC).", "r²SCAN+rVV10 single point with independent-particle optics (32 atoms, 40 k-points, 195 bands, k·p interpolation between the k-points): 18 s on 16 vCPUs (AMD EPYC).", "r²SCAN+rVV10 single point with independent-particle optics (32 atoms, 40 k-points, 1 k-point for the optics, 54 empty bands): 21 s on 16 vCPUs (AMD EPYC).", "Together these used 18 vCPU-minutes."]}}